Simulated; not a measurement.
{"formula": "Y2Zn3", "space_group": "Cmcm", "property": "orbital make-up of the electronic states", "method": {"name": "r²SCAN, with Löwdin's projections of the states", "program": "our DFT code", "known_error": "In our tests on 61 crystals, our DFT code and VASP agreed within 0.05 eV on a centre and 1 point on a share nine times in ten, but another choice of orbitals often changes a share by 10 to 60% of itself, and typically moves a centre by 0.1 eV, or by 0.3 for an early metal's d and 0.7 for a metal's p."}, "notes": ["Our DFT code projects the states on free atoms' orbitals, made orthogonal by Löwdin's method, and our own script averages over energy, so counts and shares are approximate.", "A shell's centre is the mean energy of the middle 80% of its filled states, over all its element's atoms, and its marks are the means around their 10% and 90% points. Its count includes its share of the bonds, so a formally empty shell has one too.", "In our tests against measurement (in arXiv:1505.05245 and arXiv:2007.11150), r²SCAN put the d states of Zn and Cd 1.6 to 3.2 eV too high.", "Energies are from the Fermi level, and states are counted down to −17 eV. A shell may have gaps between its marks, so its centre is a mean and needn't be a level. Weight in a distant band can pull a mark far out, and the centre too.", "Densities of states are of both spins, and are converged to about 5%, except beside narrow peaks and in dips. Those at the Fermi level are averaged over about 0.1 eV, so beside a steep edge they take in its tail.", "The rest of the states lies in shells that aren't named, such as most elements' outer s, or in no orbital, as between the atoms. Most metals' empty p shells aren't projected on, so their neighbours' counts and shares take in part of that weight.", "The d shell of Y is wide enough to take in part of the neighbours' states, so its weight in the filled states and at the Fermi level can be too high."], "caution": "The crystal's structure or ground state is in some doubt; see the notes after the results.", "structure": {"cell": {"a": 3.664, "b": 26.665, "c": 4.386}, "sites": [["Y", "4c", 0, 0.0717, 0.25], ["Y", "4c", 0, 0.7926, 0.25], ["Zn", "4c", 0, 0.3825, 0.25], ["Zn", "4c", 0, 0.4767, 0.25], ["Zn", "4c", 0, 0.6694, 0.25]], "relaxed_in": "r²SCAN", "starting_structure": "a calculated one from the Alexandria database"}, "values": {"filled_shells": {"Y 4d": {"electrons_per_atom": 2.5, "centre_eV": -1.62, "lower_mark_eV": -5.2, "upper_mark_eV": -0.2}, "Zn 3d": {"electrons_per_atom": 9.9, "centre_eV": -7.21, "lower_mark_eV": -7.6, "upper_mark_eV": -6.8}}, "states_at_the_fermi_level_per_eV_per_atom": 0.68, "mean_states_per_eV_per_atom_in_ranges_from_the_fermi_level": {"−1.5 to 0 eV": 0.66, "−0.3 to 0 eV": 0.79, "0 to 0.3 eV": 0.7, "0 to 1.5 eV": 0.61}, "shares_at_the_fermi_level_percent": {"Y 4d": 69, "Zn 3d": 1, "the rest": 30}, "states_at_the_fermi_level_per_eV_per_atom_of_its_element": {"Y 4d": 1.16, "Zn 3d": 0.013}}, "ground_state": {"method": "r²SCAN", "program": "our DFT code", "energy_above_hull_meV_per_atom": 25, "magnetic_order": "ferromagnetic", "kind_of_order_is_decided_in_this_method": false}, "notes_on_the_results": {"notes": ["Within 1.5 eV of the Fermi level the density of states, per eV and atom and averaged over about 0.1 eV, is highest (0.89) at −0.40 eV. Within 1.5 eV of the Fermi level it is lowest (0.43) at the lower end of that range.", "The remaining notes are on the crystal's structure and ground state.", "The magnetic order is undecided, since the lowest states are too close to rank with confidence. DFT often gives a metal weak moments that the real one lacks, so this one's may not be real."]}, "run_times": {"this_property": ["Our DFT code, r²SCAN single point with density of states, 2 runs (10 atoms, 800 k-points, 4,860-point k-mesh for the density of states, spin-polarised): 2.4 to 3.3 min each on 16 vCPUs (AMD EPYC)."]}}